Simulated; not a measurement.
{"formula": "AgZn3InS5", "space_group": "P1", "property": "point defect", "of": {"defect": "Ag on Zn's site", "site": ["Zn", "1a", 0.4966, 0.3366, 0.0077]}, "method": {"name": "r²SCAN supercell at one k-point, searched from several starting structures in PBEsol, corrected for its size, and set against HSE06's band edges", "program": "VASP 6.6.1, with our DFT code for the band edges and the permittivity, and pydefect 0.10.1 for the correction", "known_error": "This sort of defect wasn't checked systematically, but donors' levels deeper than 0.1 eV were 0.4 eV from measured ones on average, and anion vacancies' 0.6 eV, and localised holes were up to 0.8 eV too deep; formation energies were 0.5 eV off for Schottky and Frenkel pairs, nearly all in halides, and a like calculation of neutral oxygen vacancies was 0.8 eV off."}, "notes": ["Where Ag has a partly filled d or f shell, its levels are less sure, since r²SCAN misplaces such a shell.", "The remaining notes are on the crystal's structure and ground state.", "r²SCAN puts Cu's and Ag's filled d levels too high, so such a compound's gap is typically 0.6 to 1.1 eV too narrow, and can close."], "caution": "Some of these results are doubtful; see the notes after them.", "values": {"host_band_gap_eV": 2.41, "stable_charges": [0, -1], "further_charges_may_be_stable": true, "transition_levels": [{"charges": "0/-1", "above_valence_band_eV": 0.62, "below_conduction_band_eV": 1.78, "kind": "hole localised at the defect"}], "formation_energy_with_fermi_level_at_valence_band_top_eV": {"0": 0.81, "-1": 1.44}, "formation_energy_with_fermi_level_in_mid_gap_eV": 0.23, "growth_for_these_energies": {"favours_the_defect": "most", "chemical_potentials_from_elements_at_0_K_eV": {"Ag": -0.17, "Zn": -1.93}, "in_equilibrium_with": ["the phases into which the crystal would decompose, in its place", "solid ZnS from the Materials Project", "solid AgS₂ (structure by analogy)", "solid Ag₂S from the Materials Project"]}, "opposite_growth": {"chemical_potentials_from_elements_at_0_K_eV": {"Ag": 0.0, "Zn": -1.28}, "in_equilibrium_with": ["the phases into which the crystal would decompose, in its place", "elemental Ag", "solid ZnS from the Materials Project", "solid AgInS₂ from the Materials Project", "solid AgIn₅S₈ from the Materials Project"], "adds_to_formation_energy_eV": 0.48}, "unpaired_electrons": {"0": 1, "-1": 0}}, "structure": {"cell": {"a": 6.433, "b": 6.788, "c": 10.397, "alpha": 70.84, "beta": 89.95, "gamma": 89.91}, "sites": [["Ag", "1a", 0, 0, 0], ["Ag", "1a", 0.498, 0.5224, 0.6046], ["Zn", "1a", 0.0013, 0.1942, 0.5921], ["Zn", "1a", 0.4951, 0.9396, 0.7926], ["Zn", "1a", 0.4966, 0.3366, 0.0077], ["Zn", "1a", 0.496, 0.1272, 0.4069], ["Zn", "1a", 0.9893, 0.3921, 0.2111], ["Zn", "1a", 0.9945, 0.8012, 0.4052], ["In", "1a", 0.4966, 0.7371, 0.1987], ["In", "1a", 0.9962, 0.603, 0.803], ["S", "1a", 0.3585, 0.8151, 0.3969], ["S", "1a", 0.3602, 0.1768, 0.5982], ["S", "1a", 0.3605, 0.3867, 0.2072], ["S", "1a", 0.3802, 0.6019, 0.8181], ["S", "1a", 0.3932, 0.0177, 0.9891], ["S", "1a", 0.8579, 0.9498, 0.785], ["S", "1a", 0.8591, 0.3456, 0.0143], ["S", "1a", 0.8622, 0.1266, 0.4004], ["S", "1a", 0.8807, 0.7168, 0.2165], ["S", "1a", 0.8926, 0.5239, 0.596]], "relaxed_in": "r²SCAN", "starting_structure": "a calculated one from the Materials Project"}, "ground_state": {"method": "r²SCAN", "program": "our DFT code", "energy_above_hull_meV_per_atom": 15, "magnetic_order": "none"}, "notes_on_the_results": {"notes": ["Charges from +3 to −3 were calculated, in a supercell of 80 atoms whose images lie 12.2 Å apart. There, at one mean-value k-point, away from Γ, VASP relaxed 25 defect structures with PBEsol, and then, with r²SCAN, the best at each charge that the defect held. A relaxation stops, often at its first step in the second functional, once it is predicted to gain under 4 meV more in the first or 8 meV in the second, and that gain is counted. One that runs out of steps may have up to 50 meV left. The size correction (after Kumagai and Oba) uses a static permittivity of 8.7 to 9.1 by axis. Of three sites it is on the one that is lowest at a charge of −1, by 0.17 and 0.21 eV in PBEsol. Its other charges were started only there, and on another site its levels may differ. Of the six sites that Zn has, only three were calculated.", "Aligned by the mean electrostatic potential, HSE06's valence-band top lies 0.48 eV below r²SCAN's, and its conduction-band bottom 0.19 eV above r²SCAN's, whose gap is 1.74 eV with the supercell's settings. Unless it is said below, a deep level stays put while those edges move, so its depth changes by that edge's shift.", "At the level (0/−1) the hole is localised on and around one Ag (one with 4 S neighbours). Its energy is taken from the orbital that it empties, in the distorted cell with that orbital filled, since r²SCAN would spread it out, and moves with the valence-band top from r²SCAN to HSE06. In our tests holes that spread this far over their neighbours came out 0.2 to 0.3 eV too deep in a cell of the usual size. It isn't known whether the defect can turn positive, since no starting structure put a second hole into the first one's distortion.", "At a charge of −1, it has 4 S at 2.51 Å, where Zn had 4 S at 2.31 to 2.38 Å. At a charge of 0 the defect has the localised hole. 26% of its orbital is on one Ag, with 20% on one S and 13% on another Ag nearby. The first Ag's 4 bonds to S, of 2.51 Å, shorten by between 0.00 and 0.06 Å.", "These energies put the crystal 15 meV per atom above its competing phases of other formulas, which is within the functional's error, so it is taken as level with them, which narrows the chemical potentials' range or fixes them.", "The following capture's numbers are only for information, and aren't settled, since the carrier is loosely trapped, and in GaN such a one's emission came out 0.8 eV too low. At a charge of 0 the defect can capture an electron from the conduction-band bottom, which frees 1.78 eV. The atoms then move, by 2.1 amu^½ Å in mass-weighted distance, and give 0.18 eV to phonons, so the emission peaks at 1.60 eV. Of that relaxation, 0.08 eV is the correction for the cell's size, mostly for the ions' polarisation beyond it. The motion and its forces are only those within the cell. By the forces that set off that motion, the phonons' mean energy is 32 meV, and so the Huang–Rhys factor is 5.7. That makes the band 0.18 eV wide at half its height in the cold, and 0.24 eV at 300 K. The two states' parabolas cross 3.6 eV up, which is the classical barrier to capture without light. Any error in HSE06's gap passes into these energies.", "With the Fermi level less than 0.97 eV below the conduction-band bottom its energy is below zero, so it would form until it had pushed the Fermi level back.", "Only the nearest neighbours are listed, so longer bonds may be left out. HSE06 often makes so wide a gap too narrow, by a few tenths of an eV or, in the widest, by over 2 eV, so levels may lie further from one edge or both than is given, and one just inside the true gap may be missed. The edges' error also passes into the formation energies of charged states, and of those with a shallow or localised carrier."]}, "run_times": {"this_property": ["Our DFT code, r²SCAN single point (20 atoms, 24 k-points): 15 s on 4 vCPUs (AMD EPYC).", "Our DFT code, HSE06 single point (20 atoms, 24 k-points): 79 s on 32 vCPUs (AMD EPYC).", "Our DFT code, r²SCAN single point with band energies (20 atoms, 54 k-points, bands at 4 k-points): 31 s on 4 vCPUs (AMD EPYC).", "Our DFT code, r²SCAN DFPT Γ-point phonons, permittivity and Born charges with their ground state (20 atoms, 36 k-points, further k-points of its own for the field's response): 11 s on one H100 GPU.", "pydefect, finite-size charge corrections, 37 runs: 2 to 3 s each on 4 vCPUs, summing to 76 s.", "Its runs, timed or not, include those on the perfect crystal, and any on an element, but not those behind its hull of competing phases."]}}